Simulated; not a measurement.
{"material": "amorphous Si₅₃Ca₄₇ oxide", "nominal_atomic_percent": {"Ca": 18.58, "O": 60.47, "Si": 20.95}, "how_its_cells_were_made": "The learned potential PET-MAD-S 1.6 cooled 6 melts of about 100 atoms (starting temperature 3500 to 4000 K) at 78 to 88 K/ps, with its pressure corrected to DFT's, to 45% of their starting temperature, and then to 300 K in a few ps. VASP, in r²SCAN+rVV10 without spin, then relaxed each glass's atoms and volume at 0 K. Springs kept the hot anions from pairing. So fast a quench leaves more disorder than a real glass has, and the composition may really crystallise or unmix.", "cell": "Number 5 of 6. One cell's values scatter about the glass's.", "atoms_in_the_cell": {"Ca": 18, "O": 60, "Si": 21}, "structure": {"method": "A learned potential's quench, last relaxed in r²SCAN+rVV10 by our DFT code.", "cubic_cell_side_angstrom": 11.024, "positions_angstrom": {"Ca": [[5.26, 4.01, 4.04], [4.81, 8.63, 9.86], [8.87, 7.3, 9.63], [1.58, 7.31, 10.77], [2.0, 2.0, 7.06], [3.67, 4.86, 9.16], [0.31, 3.84, 10.57], [8.01, 2.12, 5.36], [2.87, 7.96, 4.53], [6.28, 7.39, 6.58], [7.64, 3.69, 8.6], [2.58, 2.02, 3.21], [7.82, 10.76, 8.74], [6.52, 10.03, 4.46], [6.66, 4.5, 1.11], [7.6, 9.23, 1.33], [8.68, 7.01, 3.63], [9.67, 3.15, 2.71]], "O": [[0.99, 3.7, 2.65], [6.66, 7.42, 10.26], [10.58, 5.91, 2.36], [6.08, 1.75, 9.1], [3.15, 3.64, 4.88], [4.27, 1.31, 11.01], [8.52, 7.02, 1.14], [10.67, 5.73, 7.09], [6.42, 2.99, 6.8], [10.48, 2.12, 0.86], [2.4, 0.96, 9.33], [7.57, 6.04, 8.23], [0.07, 8.72, 0.91], [10.47, 10.2, 5.21], [4.41, 4.58, 1.83], [1.17, 8.64, 3.33], [6.05, 4.74, 9.91], [2.04, 5.9, 1.54], [11.01, 8.52, 9.41], [1.64, 5.81, 4.1], [1.63, 5.98, 8.96], [6.48, 8.27, 3.16], [1.95, 1.25, 0.93], [6.94, 0.14, 2.63], [8.92, 1.74, 8.73], [9.36, 4.96, 4.77], [1.01, 7.87, 7.08], [2.32, 5.68, 6.5], [6.26, 10.62, 10.58], [8.91, 9.52, 10.44], [0.18, 10.92, 2.25], [8.93, 4.4, 0.91], [0.11, 10.97, 10.59], [9.44, 9.02, 2.87], [10.73, 1.18, 6.79], [7.26, 2.79, 3.21], [1.17, 10.3, 7.96], [4.63, 9.38, 5.65], [10.53, 6.03, 10.7], [3.82, 6.54, 10.93], [4.99, 6.63, 4.86], [0.66, 3.86, 5.67], [6.16, 9.42, 7.79], [2.54, 3.37, 10.49], [4.99, 6.68, 8.36], [9.67, 9.31, 7.46], [3.71, 10.04, 8.12], [6.61, 5.69, 3.08], [4.21, 7.11, 2.48], [8.04, 10.96, 6.08], [0.38, 2.93, 8.55], [2.56, 9.34, 10.22], [8.21, 8.44, 5.45], [9.38, 3.43, 6.91], [5.14, 0.72, 6.79], [6.54, 2.03, 0.79], [9.94, 1.67, 4.35], [4.88, 1.86, 3.06], [1.51, 0.98, 4.97], [3.94, 2.89, 7.86]], "Si": [[9.6, 5.87, 0.99], [5.81, 1.12, 10.64], [5.32, 2.14, 7.61], [1.04, 5.28, 2.66], [10.96, 0.76, 5.17], [0.35, 0.83, 0.94], [10.22, 4.56, 6.03], [2.8, 1.83, 10.67], [10.99, 9.28, 2.53], [3.71, 5.95, 1.4], [2.42, 10.38, 9.04], [0.2, 9.03, 7.86], [4.92, 10.13, 7.04], [6.37, 1.63, 2.46], [5.61, 6.93, 3.38], [10.15, 2.24, 7.86], [6.27, 6.22, 9.25], [1.14, 6.27, 7.49], [10.49, 9.51, 10.66], [2.02, 4.68, 5.24], [9.07, 9.72, 5.93]]}}, "density": {"method": "The volume that VASP's r²SCAN+rVV10 gave after the learned potential's quench.", "known_error": "It was 4% from the measured density (root mean square) in 45 oxide glasses and dense films.", "g_per_cm3": 2.81}, "thermal_conductivity": {"method": "Calculated by the harmonic theory of Allen and Feldman, in r²SCAN+rVV10 without spin, by our plane-wave PAW DFT code. That relaxed the cell's atoms again at its volume, to 0.003 eV/Å, and found its force constants by perturbation theory, at 500 eV and Γ. They were interpolated to 4×4×4 wavevectors, with the long-ranged forces of the Born charges. A mode's diffusivity sums its couplings to the others by the heat flux, and we gave that sum's delta function a Gaussian's standard deviation of 1.2 meV, which is four spacings of the lower half of the modes. The modes have Bose–Einstein statistics, and the structure is frozen at every temperature. Anharmonicity, the long free paths of sound waves, any electrons' heat and a film's interfaces are left out.", "known_error": "It usually reads low, and it failed its check on films. For about 55 bulk oxide glasses at room temperature, it gave a median 0.8 of the measured value, and 0.65 to 1.1 for eight in ten. About a quarter of those were measured as diffusivities, which we multiplied by our own heat capacities. For 19 oxide and nitride films the median was 0.8 too, but that range was 0.5 to 1.6, and it predicted the changes between one laboratory's films no better than assuming none. In–Zn and In–Ga–Zn oxides read 0.45 to 0.75, and no oxide of Hf or Zr could be checked. Other temperatures are nearly unchecked, and the cold values can be much lower still, as Si₃N₄'s was at 100 K.", "at_300_k_w_per_m_k": 0.789, "along_x_y_and_z_at_300_k_w_per_m_k": [0.837, 0.775, 0.756], "by_temperature_w_per_m_k": {"100 K": 0.444, "150 K": 0.591, "200 K": 0.683, "250 K": 0.745, "300 K": 0.789, "400 K": 0.849, "500 K": 0.885, "600 K": 0.909}}, "dielectric_response": {"method": "Perturbation theory in r²SCAN+rVV10 by our DFT code, on a shifted 2×2×2 mesh, with the ions' part from the harmonic modes at Γ. One soft mode can dominate that part in a cell.", "known_error": "These weren't themselves checked against measurements. In 356 oxide cells both constants were a median 2% above those of a method in VASP, whose static constant erred by about 25% against measured oxides. That one was 1.6 to 1.8 times too high for five of nine films with much La or Zr, and only 0.4 to 0.6 of the four highest measured constants, those of Nb₂O₅, SrTa₂O₆, LaLuO₃ and a bismuth borate.", "electronic_dielectric_constant": 2.67, "static_dielectric_constant": 8.12, "mean_born_charges_e": {"Ca": 2.36, "O": -1.77, "Si": 3.02}}, "run_times": ["r²SCAN+rVV10 relaxation, perturbation theory with a field and Allen–Feldman sums in our DFT code (99 atoms): 372 s on 16 vCPUs (AMD EPYC)."]}